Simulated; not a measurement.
{"formula": "PtSi3P2", "space_group": "P1", "property": "point defect", "of": {"defect": "P vacancy", "site": ["P", "1a", 0.9427, 0.5554, 0.6046]}, "method": {"name": "HSE06 supercell at one k-point, with the atoms held where r²SCAN left them after a search in PBEsol, and corrected for its size", "program": "VASP 6.6.1, with our DFT code for the band gap and the permittivities, our DFT code for the step to the valence-band top, and pydefect 0.10.1 for the correction", "known_error": "This sort of defect wasn't checked systematically, but donors' levels deeper than 0.1 eV were 0.3 eV from measured ones on average, and anion vacancies' 0.5 eV. Any check of this hybrid's levels against measurement, here or in the notes, used r²SCAN's step from the supercell's highest filled level to the valence-band top. None was repeated with the hybrid's own step, which is used here. That step is calculated in our DFT code, and is taken to be the same in VASP."}, "caution": "Some of these results are doubtful; see the notes after them.", "values": {"host_band_gap_eV": 1.02, "stable_charges": [1, 0, -1], "transition_levels": [{"charges": "+1/0", "above_valence_band_eV": 0.27, "below_conduction_band_eV": 0.74}, {"charges": "0/-1", "above_valence_band_eV": 0.47, "below_conduction_band_eV": 0.55}]}, "structure": {"cell": {"a": 4.868, "b": 5.502, "c": 8.104, "alpha": 91.51, "beta": 93.48, "gamma": 108.03}, "sites": [["Pt", "1a", 0, 0, 0], ["Pt", "1a", 0.1471, 0.283, 0.442], ["Si", "1a", 0.2045, 0.7375, 0.8379], ["Si", "1a", 0.3245, 0.0389, 0.2457], ["Si", "1a", 0.5012, 0.3092, 0.6743], ["Si", "1a", 0.7083, 0.6155, 0.1107], ["Si", "1a", 0.8134, 0.2471, 0.1961], ["Si", "1a", 0.8156, 0.8932, 0.5152], ["P", "1a", 0.339, 0.403, 0.9203], ["P", "1a", 0.4431, 0.682, 0.3273], ["P", "1a", 0.6423, 0.9778, 0.7593], ["P", "1a", 0.9427, 0.5554, 0.6046]], "relaxed_in": "r²SCAN", "starting_structure": "a calculated one from the Materials Project"}, "ground_state": {"method": "r²SCAN", "program": "our DFT code", "energy_above_hull_meV_per_atom": 0, "magnetic_order": "none"}, "notes_on_the_results": {"notes": ["Charges from +3 to −1 were calculated, in a supercell of 48 atoms whose images lie 9.7 Å apart. There, at one mean-value k-point, away from Γ, VASP relaxed 16 defect structures with PBEsol, and then, with r²SCAN, the best at each charge that the defect held. A relaxation stops, often at its first step in the second functional, once it is predicted to gain under 4 meV more in the first or 8 meV in the second, and that gain is counted. One that runs out of steps may have up to 50 meV left. The size correction (after Kumagai and Oba) uses a static permittivity of 17.3 to 18.7 by axis. Of three sites it is on the one that is lowest at a charge of +1, by 0.25 and 0.45 eV in PBEsol. Its other charges were started only there, and on another site its levels may differ. Of the four sites that P has, only three were calculated.", "VASP then ran HSE06 on three of the defect's structures and on the perfect cell, with the atoms held. Those are the states that were stable in r²SCAN or might become so, and the hybrid hasn't tested any other charge. The valence-band top is the perfect cell's highest level, moved by HSE06's own step from its k-point to the true top, and the gap of 1.0 eV is HSE06's by our DFT code. These values leave out spin–orbit coupling, which narrows the ground state's gap by 0.02 eV. The step from the perfect cell's highest filled level to the valence-band top is 0.50 eV, by two HSE06 runs in our DFT code on r²SCAN's structures: the perfect supercell at its one k-point, and the crystal's own cell on a k-mesh. Having only one k-point shifts that level, usually downwards through the exact exchange, and counting the step from it cancels that error.", "As the Fermi level rises through the gap, the defect's charge goes from +1 to 0, then −1. (+1/0) lies 0.27 eV above the valence-band top and 0.74 eV below the conduction-band bottom. (0/−1) lies 0.47 eV above the valence-band top and 0.55 eV below the conduction-band bottom.", "Counting from the valence-band top, the study from r²SCAN's energies, in the same gap, has (+1/0) at 0.32 eV; (0/−1) at 0.56 eV.", "At a charge of +1, its 3 nearest Si (at first 2.24 to 2.27 Å away) move by 0.1 to 0.3 Å inwards, and its nearest Pt (at first 2.44 Å away) moves about 0.15 Å outwards. At a charge of 0, with one unpaired electron and 31% of the atoms' spin on one Si, its 3 nearest Si (at first 2.24 to 2.27 Å away) move by 0.1 to 0.4 Å inwards, and its nearest Pt (at first 2.44 Å away) moves about 0.15 Å outwards. At a charge of −1, its 3 nearest Si (at first 2.24 to 2.27 Å away) move by 0.2 to 0.7 Å inwards, and its nearest Pt (at first 2.44 Å away) moves about 0.15 Å outwards, and two Si have formed a bond of 2.53 Å.", "The charge 0 is stable by only 0.10 eV, which is within this method's error, so it may not be stable at all.", "The remaining notes are on the crystal's structure and ground state.", "At its size, the gap in r²SCAN is typically 20 to 40% too narrow, by our tests, and can be under half the real one."]}, "run_times": {"this_property": ["Our DFT code, r²SCAN single point (12 atoms, 48 k-points): 16 s on 4 vCPUs (AMD EPYC).", "Our DFT code, HSE06 single point with band energies (12 atoms, 80 k-points, bands at 7 k-points): 3.8 min on 16 vCPUs (AMD EPYC).", "Our DFT code, r²SCAN single point with band energies (12 atoms, 96 k-points, bands at 4 k-points): 19 s on 4 vCPUs (AMD EPYC).", "Our DFT code, r²SCAN DFPT Γ-point phonons, permittivity and Born charges with their ground state (12 atoms, 120 k-points, further k-points of its own for the field's response): 2.0 min on 16 vCPUs (AMD EPYC).", "pydefect, finite-size charge corrections, 17 runs: 2 to 3 s each on 4 vCPUs (AMD EPYC), summing to 41 s.", "Our DFT code, HSE06 single point of the perfect supercell for the step to the valence-band top (48 atoms, 1 k-point): 13 s on 16 vCPUs (Intel Xeon).", "Our DFT code, HSE06 single point with band edges for the step to the valence-band top (12 atoms, 90 k-points): 24 s on 16 vCPUs (Intel Xeon).", "Its runs, timed or not, include those on the perfect crystal, and the semilocal search for the defect's structures."]}}